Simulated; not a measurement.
{"formula": "MnSb3(PO4)4", "space_group": "Pm", "property": "magnetic moments under pressure", "method": {"name": "r²SCAN+U (U = 1.7 eV on Mn), from cells of slightly less and more volume with the shape and atoms relaxed, at 0 K", "program": "dft", "known_error": "In our tests of r²SCAN on three strongly magnetic metals, the net moment's fall with pressure was within 12% of the measured one in two of them, but three times too small in YFe₂, and in 29 crystals whose d ln m/d ln V was 1 or more, another meta-GGA found no magnetic order in half, and typically differed by a factor of two in the rest."}, "notes": ["The values leave out spin–orbit coupling.", "The remaining notes are on the crystal's structure and ground state.", "r²SCAN+U can choose the wrong magnetic order, or give one to a crystal that really has none."], "caution": "Some of these results are doubtful; see the notes after them.", "structure": {"cell": {"a": 4.99, "b": 6.553, "c": 9.837, "beta": 96.66}, "sites": [["Mn", "1a", 0.2093, 0, -0.0147], ["Sb", "1a", 0.2293, 0, 0.4391], ["Sb", "1b", 0.7554, 0.5, 0.1106], ["Sb", "1b", 0.83, 0.5, 0.5962], ["P", "1a", 0.7671, 0, 0.1753], ["P", "1a", 0.8493, 0, 0.6865], ["P", "1b", 0.192, 0.5, 0.8948], ["P", "1b", 0.2351, 0.5, 0.3786], ["O", "1a", 0.1235, 0, 0.6253], ["O", "1a", 0.4584, 0, 0.1541], ["O", "1a", 0.8482, 0, 0.3325], ["O", "1a", 0.9189, 0, 0.8411], ["O", "1b", 0.1789, 0.5, 0.7369], ["O", "1b", 0.1381, 0.5, 0.2265], ["O", "1b", 0.5407, 0.5, 0.3957], ["O", "1b", 0.893, 0.5, 0.9278], ["O", "2c", 0.1117, 0.3208, 0.4561], ["O", "2c", 0.3354, 0.306, 0.9538], ["O", "2c", 0.8924, 0.1823, 0.1075], ["O", "2c", 0.6833, 0.1876, 0.6346]], "relaxed_in": "r²SCAN+U (U = 1.7 eV on Mn)", "starting_structure": "a calculated one from the Materials Project"}, "values": {"log_moment_slope_with_log_volume": null, "hydrostatic_bulk_modulus_GPa": 27.5}, "ground_state": {"method": "r²SCAN+U", "program": "dft", "energy_above_hull_meV_per_atom": 86, "magnetic_order": "ferromagnetic", "kind_of_order_is_decided_in_this_method": false}, "notes_on_the_results": {"notes": ["With 2% less and more volume (steps of 0.02 in ln V), and the shape and atoms relaxed, in the same magnetic order, the pressure changes by +0.70 and −0.39 GPa, which is a bulk modulus of 27.5 GPa. Each 1% of volume changes a by 0.68%, b by −0.03% and c by 0.39%, and the angles too.", "The integral of the spin density's size, which is 0.20 μB per atom, changes by +0.12% when squeezed and by −6.26% when stretched. Those make no single slope, as where the spin state changes. The squeezed side alone gives a d ln m/d ln V of −0.06 and the stretched side −3.13, and neither counts as a result.", "Its elastic constants didn't settle whether the structure is mechanically stable, and these results are for it with its symmetry kept.", "The remaining notes are on the crystal's structure and ground state.", "The crystal's relaxation moved far from the starting structure.", "The magnetic order is undecided, since the lowest states are too close to rank with confidence.", "The ground state's Fermi level lies about 0.3 eV below a gap of about 2.8 eV, with 1 hole between them for every 24 atoms. A functional without exact exchange, or a high symmetry, can spread out a carrier that the real crystal traps.", "The crystal comes out as a metal with its U, which suits insulators: a U favours moments, and an order of charges or orbitals that would open a gap can be missed."]}, "run_times": {"this_property": ["r²SCAN+U relaxation in a fixed cell, 9 runs (24 atoms, 288 k-points, spin-polarised): from 1.9 min (4 steps) to 16 min (6 steps) on 16 vCPUs, summing to 66 min."]}}